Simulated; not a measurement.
{"formula": "Tl2TaBr4Cl2", "space_group": "C2/m", "property": "magnetic ground state among collinear orders", "method": {"name": "r²SCAN+rVV10", "program": "dft", "known_error": "On insulators without a U in our tests, it told rightly whether a magnet has a net moment or is an antiferromagnet in 124 of 135, missed measured ordered moments by 0.4 μB on average, and gave an order to 9 of 22 that really have none. Its competing phases and elements may have used any of our builds. Put on one zero, their energies agreed within 0.13 meV per atom in nine of ten, but about one magnetic run in fifty ended in another state."}, "notes": ["The moments are spins alone, and a site's is that within a sphere whose radius is about 0.4 of its atom's shortest bond. That holds only a third to three quarters of a 4d or 5d ion's spin.", "The values with spin–orbit coupling rest on a further run, with no atom moved and the spins started along c. All the others leave it out.", "Without a U, the gap in r²SCAN+rVV10 of a compound with moments on an open d shell can be several times too narrow.", "The magnetic orders were compared without spin–orbit coupling, which is strong on Ta, and can change which is lowest."], "caution": "Some of these results are doubtful; see the notes after them.", "structure": {"cell": {"a": 11.812, "b": 7.422, "c": 5.995, "beta": 94.76}, "sites": [["Tl", "4i", 0.3494, 0, 0.7439], ["Ta", "2a", 0, 0, 0], ["Br", "8j", 0.1061, 0.2508, 0.7981], ["Cl", "4i", 0.1445, 0, 0.2918]], "relaxed_in": "r²SCAN+rVV10", "starting_structure": "a calculated one from the Alexandria database"}, "values": {"magnetic_order": "antiferromagnetic", "kind_of_order_is_decided_in_this_method": true, "net_moment_μB_per_formula_unit": 0.0, "site_moments_μB": {"Ta": [0.51, -0.51]}, "with_spin_orbit": {"sizes_of_spin_moments_μB": {"Ta": 0.5}}, "without_it_on_the_same_k_points": {"sizes_of_spin_moments_μB": {"Ta": 0.51}}, "list_of_orders": [{"order": "the ground state's order (spins opposed in none of the Ta–Ta pairs at 5.99 Å and half at 6.98 Å)", "energy_meV_per_magnetic_atom": -8.1}, {"order": "spins opposed in all of the Ta–Ta pairs at 5.99 Å and half at 6.98 Å", "energy_meV_per_magnetic_atom": -6.6}, {"order": "spins opposed in none of the Ta–Ta pairs at 5.99 Å and all at 6.98 Å", "energy_meV_per_magnetic_atom": -2.1}, {"order": "spins opposed in all of the Ta–Ta pairs at 5.99 Å and all at 6.98 Å", "energy_meV_per_magnetic_atom": -0.9}, {"order": "parallel spins", "energy_meV_per_magnetic_atom": 0}]}, "ground_state": {"method": "r²SCAN+rVV10", "program": "dft", "energy_above_hull_meV_per_atom": 19}, "notes_on_the_results": {"notes": ["By their coarse meshes of k-points, the list's energies can be several meV off.", "The crystal's strongest bonds, judged by their lengths, formed layers before its relaxation, and now form a three-dimensional network.", "Spins are parallel out to 5.99 Å, and opposed in half of the Ta–Ta pairs at 6.98 Å and in all at 7.42 Å. The spins form alternating (110) layers, 6.3 Å apart.", "This is the lowest state found from 11 collinear starts. The list's distances and energies, per Ta, are from rougher runs with fewer k-points, on the structure relaxed from parallel spins. With the two compared states relaxed and with the full k-points, this state lies 8.2 meV per Ta below parallel spins. The list leaves out further states, from +1.7 up."]}}